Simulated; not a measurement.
{"formula": "Ca3SbP", "space_group": "Cmcm", "property": "Bader charges", "method": {"name": "r²SCAN+rVV10, with Bader's analysis of the density", "program": "our DFT code", "known_error": "In our tests on over 100 crystals, our DFT code's and VASP's mean charges of an element differed by 0.01 e in the median, and by about 0.3 e at most, in perchlorates, where our DFT code's match a calculation with all the electrons."}, "notes": ["A Bader charge is not an oxidation state: in a salt it's usually smaller, and in an alloy it also counts how the atoms share the space.", "Our own script averages the atoms' charges, and gives any maximum of the density on a bond between two like atoms of a non-metal or metalloid to those atoms.", "The values leave out spin–orbit coupling.", "The remaining notes are on the crystal's structure and ground state.", "Without spin–orbit coupling, a narrow gap in r²SCAN+rVV10 of a compound of Sb, Te, Hg or Tl can be too wide as well as too narrow."], "caution": "The crystal's structure or ground state is in some doubt; see the notes after the results.", "structure": {"cell": {"a": 4.317, "b": 13.891, "c": 9.914}, "sites": [["Ca", "4c", 0, 0.0904, 0.25], ["Ca", "8f", 0, 0.3656, 0.0567], ["Sb", "4c", 0, 0.7503, 0.25], ["P", "4a", 0, 0, 0]], "relaxed_in": "r²SCAN+rVV10", "starting_structure": "a calculated one from the Alexandria database"}, "values": {"mean_charges_e": {"Ca": 1.41, "Sb": -2.11, "P": -2.12}, "mean_basin_volumes_Å3": {"Ca": 16.0, "Sb": 56.2, "P": 44.3}}, "ground_state": {"method": "r²SCAN+rVV10", "program": "our DFT code", "energy_above_hull_meV_per_atom": 29, "magnetic_order": "none"}, "notes_on_the_results": {"notes": ["The remaining notes are on the crystal's structure and ground state.", "The crystal lies 29 meV per atom above another structure of this formula, one from Alexandria in space group Pnma."]}, "run_times": {"this_property": ["Our DFT code, r²SCAN+rVV10 single point with Bader charges (10 atoms, 144 k-points): 44 s on 4 vCPUs (Intel Xeon)."]}}